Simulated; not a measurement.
{"formula": "PbB4O7", "space_group": "Pmn2_1", "property": "relaxed structure and ground state", "method": {"name": "B3LYP", "program": "dft", "in_general": "The crystal is relaxed with density functional theory in a plane-wave PAW code, using B3LYP, a hybrid functional that was fitted to molecules, with a fifth of exact exchange, with spin. DFT starts from a learned potential's guess (PET-MAD or PET-OMat) where that lies near the starting structure, and from the starting structure too where the guess goes far. A few collinear magnetic orders are tried wherever a moment survives, and the relaxation keeps the starting symmetry unless such an order lowers it. All this is at 0 K, for perfectly ordered crystals, without zero-point energy, spin–orbit coupling, a Hubbard U or long-range dispersion forces. Here r²SCAN relaxes each crystal first and searches its magnetic orders. B3LYP then relaxes it again on a coarser k-mesh, and its energy is corrected to the usual mesh by the change that r²SCAN shows between the two. In HSE06, where we tested it, that leaves an error of about 2 meV per atom in an insulator, and up to 20 in a metal. Where both functionals give a crystal no moments and a gap of over 0.15 eV, and r²SCAN shows that the coarser mesh displaces its structure, that is corrected in the same way.", "caveats": ["Spin–orbit coupling, which is left out, may narrow this gap. In our tests on 186 insulators with lead, pooled over methods from PBE and r²SCAN to hybrids and G₀W₀, it took 0.3 eV off the gap in the median, and up to 1.4."]}, "values": {"volume_Å3_per_atom": 8.79, "density_g_per_cm3": 5.7, "formation_energy_eV_per_atom": -2.409, "band_gap_eV": 6.0, "least_direct_gap_eV": 6.63, "magnetic_order": "none"}, "structure": {"cell": {"a": 10.962, "b": 4.493, "c": 4.284}, "sites": [["Pb", "2a", 0, 0.1925, 0], ["B", "4b", 0.1224, 0.6741, 0.4819], ["B", "4b", 0.2483, 0.8239, 0.9522], ["O", "2a", 0, 0.7578, 0.3763], ["O", "4b", 0.1377, 0.7351, 0.8094], ["O", "4b", 0.1464, 0.3631, 0.4112], ["O", "4b", 0.2172, 0.8751, 0.3047]], "relaxed_in": "B3LYP", "starting_structure": "a measured one from the Crystallography Open Database", "before_relaxation": {"space_group": "Pmn2_1", "cell": {"a": 10.86, "b": 4.463, "c": 4.251}, "sites": [["Pb", "2a", 0, 0.1984, 0], ["B", "4b", 0.1224, 0.675, 0.4932], ["B", "4b", 0.2479, 0.82, 0.9652], ["O", "2a", 0, 0.765, 0.3842], ["O", "4b", 0.1361, 0.73, 0.8252], ["O", "4b", 0.1448, 0.362, 0.4182], ["O", "4b", 0.2195, 0.872, 0.3182]]}}, "measured": ["Measured at 293 K: a = 10.860 Å, b = 4.463 Å and c = 4.251 Å (Corker and Glazer, Acta Crystallographica B, 1996; COD 2101476). The relaxed volume is 2.4% larger. In the measured cell, the relaxed fractional coordinates put every atom within 0.06 Å of its measured place."], "notes_on_the_results": {"notes": ["Relaxed PbB₄O₇: space group Pmn2_1, 24 atoms in the primitive cell, 8.79 Å³ per atom, 5.70 g/cm³", "Neighbours: Pb has 12 O at 2.50 to 3.09 Å [3 more O at 3.23 to 3.31 Å]. B1 and B2 have 4 O at 1.42 to 1.57 Å. O1 has 2 B at 1.47 Å (133° apart) and 2 Pb at 2.53 and 3.01 Å. O2 has 2 B at 1.42 and 1.44 Å (125° apart) and 2 Pb at 2.68 and 2.98 Å. O3 has 2 B at 1.44 and 1.45 Å (133° apart) and 1 Pb at 2.50 Å. O4 has 3 B (1 at 1.54 and 2 at 1.57 Å). The shortest Pb–B distance is 3.19 Å.", "Formation energy: −2.409 eV per atom, from fcc Pb (space group Fm-3m), α-rhombohedral B (space group R-3m) and O₂ molecules.", "Magnetism: no moments.", "r²SCAN had relaxed the crystal to 8.57 Å³ per atom.", "Band gap (B3LYP): 6.00 eV, indirect, from the zone-boundary point k = (0, 0.5, 0) to Γ. The least direct gap is 6.63 eV, at Γ. Spin–orbit coupling, which is left out, may narrow this gap. In our tests on 186 insulators with lead, pooled over methods from PBE and r²SCAN to hybrids and G₀W₀, it took 0.3 eV off the gap in the median, and up to 1.4. On this structure r²SCAN's gap is 4.73 eV, and its least direct gap is 5.34 eV. Here k is in the reciprocal axes of the conventional cell."]}, "run_times": {"this_calculation": ["r²SCAN single point, 4 runs (24 atoms): from 11 s (18 k-points) to 58 s (196 k-points) on 4 vCPUs, summing to 2.0 min.", "r²SCAN relaxation (24 atoms, 60 k-points, 5 steps): 7 s on 16 vCPUs (AMD EPYC).", "B3LYP relaxation (24 atoms, 18 k-points, 6 steps): 43 s on 16 vCPUs (AMD EPYC).", "r²SCAN single point with band energies (24 atoms, 48 k-points, bands at 87 k-points): 30 s on 16 vCPUs (AMD EPYC).", "r²SCAN single point with band energies (24 atoms, 48 k-points, bands at 8 k-points): 8 s on 4 vCPUs (AMD EPYC).", "B3LYP single point with band energies (24 atoms, 36 k-points, bands at 4 k-points): 44 s on 16 vCPUs (Intel Xeon).", "Together these used 42 vCPU-minutes."]}}